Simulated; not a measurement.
{"formula": "FeRh2Al8", "space_group": "Immm", "property": "relaxed structure and formation energy", "method": {"name": "r²SCAN", "program": "dft", "known_error": "On magnetic metals in our tests, it missed measured formation enthalpies by 0.08 eV per atom and volumes by 2% on average. Its competing phases and elements may have used any of our builds. Put on one zero, their energies agreed within 0.13 meV per atom in nine of ten, but about one magnetic run in fifty ended in another state."}, "notes": ["A learned potential took the relaxation's first steps, and DFT finished it. No distortion of lower symmetry was looked for, except any that an order of spins or orbitals brings, so the crystal may be unstable against one.", "The hull is built from a list of measured and predicted phases of these elements, in the same method. Most of those were relaxed by a learned potential and then loosely by DFT, which in a few left the potential's cell as it was.", "In our tests the cohesive energies of 22 transition metals missed by 0.4 eV per atom on average, and a compound carries its elements' errors in proportion.", "The states at the Fermi level are averaged over about 0.1 eV.", "A label such as Al1 counts that element's sites, in the structure's order.", "The formation energy is relative to ferromagnetic bcc Fe, fcc Rh and fcc Al.", "Our list of phases has no other structure of this formula, so none was compared.", "r²SCAN puts the magnetic metals Cr, Fe and Co too low in energy beside many of their compounds, so one that has been made can seem unstable, most of all where that element is among its competing phases. In our tests, the formation energies of CoSb, Co₂P, Zr₂Co, HfCo₂, FeGe, FeSi and Cr₃Si lay about 0.1 to 0.2 eV per atom above measured ones, but those of Pt's alloys with Cr or Fe (CrPt₃, FePt, FePt₃ and Fe₃Pt) lay about as far below.", "r²SCAN can give a metal moments that are too large, or that the real one lacks, and can choose the wrong order."], "structure": {"cell": {"a": 4.033, "b": 7.398, "c": 10.746}, "sites": [["Fe", "2a", 0, 0, 0], ["Rh", "4i", 0, 0, 0.2973], ["Al", "4h", 0, 0.1822, 0.5], ["Al", "4j", 0.5, 0, 0.1358], ["Al", "8l", 0, 0.2789, 0.1579]], "relaxed_in": "r²SCAN", "before_relaxation": {"source": "a calculated one from the Alexandria database", "space_group": "Immm", "cell": {"a": 4.061, "b": 7.433, "c": 10.765}, "sites": [["Fe", "2a", 0, 0, 0], ["Rh", "4i", 0, 0, 0.2973], ["Al", "4h", 0, 0.1825, 0.5], ["Al", "4j", 0.5, 0, 0.1348], ["Al", "8l", 0, 0.279, 0.1571]]}}, "values": {"formation_energy_eV_per_atom": -0.546, "energy_above_hull_meV_per_atom": 43, "cohesive_energy_eV_per_atom": 4.57, "band_gap_eV": 0.0, "states_at_fermi_level_per_eV_per_atom": 0.17, "unenhanced_sommerfeld_coefficient_mJ_per_K2_per_mol_of_atoms": 0.41, "density_g_per_cm3": 4.95, "volume_Å3_per_atom": 14.57, "magnetic_order": "antiferromagnetic", "kind_of_order_is_decided_in_this_method": true, "net_moment_μB_per_formula_unit": 0.0, "dimensions_of_bonding": 3, "is_polar": false, "nearest_neighbours_Å": {"Fe–Al": 2.49, "Rh–Al": 2.55}, "neighbours": {"Fe": "8 Al (4 at 2.49 and 4 at 2.67 Å) [cube]", "Rh": "10 Al at 2.55 to 2.66 Å", "Al1": "2 Rh at 2.56 Å and 7 Al (4 at 2.65, 1 at 2.70 and 2 at 2.77 Å)", "Al2": "2 Fe at 2.49 Å, 2 Rh at 2.66 Å and 9 Al at 2.75 to 2.92 Å", "Al3": "3 Rh (1 at 2.55 and 2 at 2.64 Å), 8 Al (7 at 2.65 to 2.89 and 1 at 3.27 Å) and 1 Fe at 2.67 Å"}, "shortest_distances_of_other_pairs_Å": {"Fe–Rh": 3.19}, "lowest_mixture_of_other_formulas": [{"formula": "Rh2Al5", "space_group": "P6_3/mmc", "share_of_atoms": 0.636, "formation_energy_eV_per_atom": -0.797, "structure_is_from": "the Materials Project"}, {"formula": "Fe4Al13", "space_group": "C2/m", "share_of_atoms": 0.309, "formation_energy_eV_per_atom": -0.221, "structure_is_from": "the Materials Project"}, {"formula": "FeAl2", "space_group": "I4/mmm", "share_of_atoms": 0.054, "formation_energy_eV_per_atom": -0.251, "structure_is_by_analogy": true}], "energy_above_that_mixture_meV_per_atom": 43}, "run_times": {"relaxation_and_ground_state": ["The learned potential PET-OMat, first guess at the structure, which DFT may not use (11 atoms): 12 s on 4 vCPUs (AMD EPYC).", "r²SCAN single point, 3 runs (11 atoms): from 6 s (288 k-points, light settings) to 9 s (288 k-points, spin-polarised, light settings) on 4 vCPUs (AMD EPYC), summing to 24 s.", "r²SCAN single point, 14 runs (spin-polarised): from 5 s (11 atoms, 320 k-points, light settings) to 21 s (22 atoms, 300 k-points) on 16 vCPUs (AMD EPYC), summing to 2.7 min.", "r²SCAN relaxation, 3 runs (spin-polarised): from 12 s (11 atoms, 540 k-points, 4 steps) to 16 s (22 atoms, 144 k-points, 5 steps) on 16 vCPUs (AMD EPYC), summing to 41 s.", "r²SCAN single point with band energies (22 atoms, 300 k-points, bands at 207 k-points, spin-polarised): 41 s on 16 vCPUs (AMD EPYC).", "Together these used 68 vCPU-minutes."]}}